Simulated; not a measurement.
{"film": "amorphous In–Mg oxide (In:Mg = 5:1)", "atoms_in_a_cell": {"In": 50, "Mg": 10, "O": 85}, "method": "Plane-wave PAW calculations in our DFT code, on periodic amorphous cells of 52 to 72 metal atoms, which a learned potential quenched and r²SCAN relaxed. The other methods are single points there, and the nuclei are at rest. DD-PBE0 has 1/ε∞ of exact exchange, and HISS is a double range-separated hybrid. DD-RSH-CAM has Thomas and Fermi's range here, counting any filled outer d shells, which isn't fitted to ε(q) as the published method's is. In the gaps that share is 0.254 and that range 1.26 Å⁻¹, while for ε∞ DD-PBE0's share is 1.11 over r²SCAN's ε∞ of the cell. The structures are from the one k-point (¼, ¼, ¼), and the levels and masses from a 2×2×2 mesh that includes Γ. Permittivities are by perturbation theory, with the field on a shifted 2×2×2 mesh in r²SCAN, and at that one k-point in DD-PBE0, which lowered a hybrid's ε∞ by 1% in a cell of InGaZnO₄. The middle of the smooth cutoff is at 540 eV, or 510 in the hybrids and 570 in TASK, and the ageing's trials were at 330.", "film's_making": "The film is modelled by 6 cubic and periodic cells of 145 atoms, with no surface and no hydrogen of their own. They're fully oxidised (In at +3, Mg at +2), so no cation dopes them, and they have no carriers. A learned potential cooled each from a melt, at 30 K/ps from 1,900 to 700 K, at no pressure. Its cations began mixed at random, and cells so small can't show whether they would separate. 2 more of this film's cells were dropped for beginning to crystallise. r²SCAN relaxed the cells to zero pressure, though a cube keeps a shear stress, mostly of 1 to 2 GPa, and aged them: it put a vacancy (neutral, and +2) or a proton at each O, or a hydride beside each metal atom, relaxed, undid that and relaxed again, and kept forms that were over 0.04 eV lower with no O–O or metal–metal bond. A wider search can still find lower ones. A sputtered or ALD film isn't made so, and its structure may differ.", "definitions": "The gap is from the highest filled level to the lowest empty one. The former is a localised tail state, so it isn't a Tauc gap. An edge's zero is the electrostatic potential within 0.5 Å of the O nuclei, less the free atom's, as a mean. It depends on the PAW datasets, so only changes between films in one method mean anything. Those aren't band offsets, since the zero moves with O's neighbours, as a core level does. The mass is the mean of three at the conduction band's minimum, with no carriers. The ions' part is harmonic and at fixed strain, and one soft mode can raise it greatly, so a film's is its cells' median. A metal atom is bonded to each O within 2.65 Å for In and 2.65 Å for Mg. The number of atoms that a state is spread over is the inverse of the sum of their shares' squares. Bragg strength is the mean of the three largest |⟨exp(ik·r)⟩|², and crystal-like atoms are counted by Steinhardt's q₆, each for the more ordered of the cations and the anions. A cell that passed 0.35 or 25% was dropped.", "known_errors": "The following tests are of the same methods in amorphous In–Ga–Zn oxides, and not in this film. In one cell of InGaZnO₄, Γ alone gave gaps within 0.05 eV (1.1%) of this mesh's in r²SCAN, TASK, HSE06, PBE0, DD-RSH-CAM and G₀W₀, and finer meshes raised r²SCAN's ε∞ by 0.4%. G₀W₀'s gap there, at Γ, was 21% wider from HSE06 than from r²SCAN. Before any ageing, eight cells of InGaZnO₄ that were three times as large had mean gaps at Γ 11 ± 4% narrower in r²SCAN and 7 ± 2% in HSE06 than eight of 168 atoms (with standard errors). So the gap isn't converged in size, probably since a larger cell holds a deeper tail state. In r²SCAN those cells were 1.3 ± 0.8% denser, and their mean bonds 0.1 to 0.2% longer. For ten cells drawn at random across the films, r²SCAN in VASP (at 600 eV, with its own PAW datasets) gave gaps at Γ 1.2 to 2.7% narrower than our DFT code's, and pressures of 0.8 to 1.1 GPa, which our DFT code's stiffnesses turn into 0.8 to 1.2% more volume. With harder datasets, at 750 eV and Γ alone, one of them had −0.6 GPa.", "lab_check": "Measured amorphous oxides with Sn, Si or Mg were compared with the nearest of our films, or with a mean of two. Films with W, Al, Hf or any other added cation weren't checked, nor were any masses, edges or permittivities. Four densities, of In–Si and In–Sn oxides, were 7.2% off in r²SCAN (root mean square), and their changes by 60% of the measured ones, which misses our bars of 5 and 50%. In–Si's three were 5 to 9% too high and In–Sn's 4% too low, but they were measured in different ways. With no bar set, ours were 16 and 21% denser than an ALD Sn–Zn oxide and SnO₂ from solution. The peaks of nine In–O, Sn–O and Zn–O bond lengths were 0.8% off (root mean square), within our bar of 2%. Against six measured gaps of oxides with Sn or Mg, HSE06's were 17 to 45% too narrow (31% on average), which misses our bar of 15%, r²SCAN's 63% and TASK's 36%, while DD-RSH-CAM's were on average 18% too wide. HISS's and DD-PBE0's were 12 and 15% off, either way (root mean squares). No method gave the changes from film to film better than guessing none, though the papers' ways of reading a gap differ by about as much as their films do. A measured gap is an extrapolated onset, which leaves out the tail states that set these.", "cell": 5, "structure_in_r²SCAN": {"cube's_side_Å": 12.3236, "positions_Å": ["In 6.390 8.569 8.200", "In 2.381 11.886 2.739", "In 2.143 12.011 9.216", "In 0.283 3.272 11.429", "In 8.597 1.238 2.743", "In 4.518 7.128 5.486", "In 9.831 1.972 10.752", "In 5.205 11.889 7.661", "In 2.232 9.848 11.697", "In 10.370 5.948 5.645", "In 9.559 2.409 5.651", "In 5.380 2.840 9.039", "In 1.181 5.927 9.309", "In 1.110 6.625 0.408", "In 2.259 10.325 5.718", "In 6.809 4.762 6.445", "In 11.488 0.682 7.827", "In 3.803 5.754 2.398", "In 3.019 0.999 12.071", "In 11.786 0.141 4.439", "In 4.753 2.246 2.440", "In 8.570 9.727 2.526", "In 7.451 4.551 3.278", "In 4.434 7.663 11.743", "In 5.655 11.209 10.636", "In 0.527 4.006 6.018", "In 12.270 9.339 8.778", "In 2.731 1.168 6.165", "In 7.922 8.287 11.442", "In 8.661 11.125 6.019", "In 11.709 11.556 11.064", "In 8.659 11.737 12.209", "In 9.772 5.014 12.149", "In 1.706 3.290 2.253", "In 6.327 1.446 5.184", "In 11.793 0.896 1.333", "In 8.199 1.319 8.329", "In 2.583 8.667 2.877", "In 3.417 4.010 11.299", "In 10.044 7.126 2.111", "In 11.457 9.102 5.075", "In 7.778 7.792 5.023", "In 12.084 9.805 1.631", "In 10.842 3.864 2.853", "In 6.335 5.277 0.512", "In 5.700 10.312 4.231", "In 7.972 5.532 9.569", "In 10.890 8.021 11.191", "In 3.374 8.616 8.636", "In 6.959 2.290 11.993", "Mg 10.726 4.178 8.430", "Mg 9.324 7.936 8.123", "Mg 4.347 5.691 8.291", "Mg 8.775 10.764 9.159", "Mg 4.073 3.653 5.205", "Mg 1.615 7.498 6.223", "Mg 0.759 6.158 3.607", "Mg 6.059 7.936 2.234", "Mg 2.007 3.000 8.565", "Mg 6.030 11.857 1.626", "O 3.574 4.117 9.144", "O 6.423 7.415 0.203", "O 11.711 1.365 11.536", "O 11.310 6.489 0.397", "O 8.123 7.673 2.885", "O 1.169 8.980 4.480", "O 0.523 9.131 6.846", "O 6.548 0.158 12.145", "O 1.349 1.222 7.981", "O 12.235 11.480 9.026", "O 4.369 9.770 11.522", "O 3.993 0.200 10.178", "O 7.760 2.661 6.765", "O 9.464 5.754 8.112", "O 8.210 5.639 5.074", "O 10.287 2.215 8.619", "O 3.324 2.880 0.784", "O 10.807 11.452 0.633", "O 10.727 4.045 6.310", "O 1.597 12.250 4.877", "O 8.995 3.189 3.725", "O 1.757 5.380 1.935", "O 2.489 6.728 7.966", "O 4.987 1.688 7.374", "O 0.419 3.785 3.894", "O 6.859 12.113 8.927", "O 9.887 7.923 6.017", "O 12.011 3.338 1.154", "O 2.337 7.727 11.454", "O 2.023 2.417 10.641", "O 8.334 11.660 1.922", "O 0.313 6.131 5.686", "O 11.013 5.934 3.558", "O 10.730 3.955 10.658", "O 4.800 7.320 9.457", "O 6.324 4.704 8.503", "O 5.040 10.041 8.684", "O 1.968 9.841 9.447", "O 1.412 5.070 11.227", "O 10.231 9.248 9.446", "O 8.477 0.711 4.918", "O 5.968 5.857 2.549", "O 4.324 5.565 0.026", "O 8.135 9.616 7.557", "O 0.712 7.849 2.087", "O 5.180 2.815 11.056", "O 3.137 11.629 7.188", "O 0.425 4.225 8.337", "O 6.171 3.574 4.737", "O 2.855 6.782 4.169", "O 6.431 3.349 1.498", "O 3.413 8.657 6.473", "O 2.412 3.231 6.382", "O 3.594 3.842 3.286", "O 9.460 12.114 7.676", "O 0.154 11.530 2.749", "O 6.442 1.019 3.002", "O 4.055 7.753 1.704", "O 1.507 1.243 1.724", "O 7.907 9.876 4.572", "O 2.025 10.193 1.461", "O 4.202 1.604 4.672", "O 7.713 4.570 11.476", "O 10.739 10.981 5.439", "O 3.566 10.423 3.937", "O 1.583 11.866 11.366", "O 10.621 9.051 3.049", "O 9.284 6.668 11.006", "O 6.142 11.675 5.792", "O 12.294 9.515 11.765", "O 10.747 1.468 3.028", "O 4.105 0.295 1.563", "O 7.685 7.615 9.413", "O 6.481 7.190 6.639", "O 11.487 1.542 5.932", "O 5.713 8.207 4.242", "O 12.135 7.383 9.586", "O 7.633 10.256 10.896", "O 8.897 1.704 0.430", "O 4.637 5.231 6.325", "O 9.423 8.754 0.577", "O 9.146 5.067 1.782", "O 9.662 12.147 10.424", "O 6.277 9.997 2.229", "O 7.833 2.387 10.034"], "greatest_shear_stress_from_being_held_cubic_GPa": 1.6}, "network_in_r²SCAN": {"percent_of_atoms_by_their_number_of_bonds": {"In": {"4": 4, "5": 36, "6": 58, "7": 2}, "Mg": {"5": 60, "6": 40}, "O": {"3": 9, "4": 89, "5": 1}}, "bonds'_quartiles_Å": {"In–O": [2.118, 2.163, 2.228], "Mg–O": [2.054, 2.101, 2.156]}, "percent_of_linked_polyhedra_that_share": {"a corner": 65, "an edge": 34, "a face": 1}, "radius_of_a_cell's_widest_void_to_the_nuclei_Å": 2.3, "Bragg_strength": 0.31, "percent_of_crystal-like_atoms": 4, "mean_Bader_charges_e": {"In": 1.92, "Mg": 1.75, "O": -1.33}}, "edge_states_in_HSE06": {"highest_filled": {"atoms_that_it_is_spread_over": 14, "percent_on": {"In": 7, "Mg": 0, "O": 92}}, "lowest_empty": {"atoms_that_it_is_spread_over": 134, "percent_on": {"In": 43, "Mg": 4, "O": 53}}}, "warnings_on_these_values": ["DD-PBE0's ε∞: coarse_field_mesh"], "values": {"gap, in eV": {"r²SCAN": 1.3, "TASK": 2.2, "HSE06": 2.19, "HISS": 3.08, "DD-PBE0": 2.91, "DD-RSH-CAM": 3.57}, "valence edge against a reference at the O atoms, in eV": {"r²SCAN": -10.62, "TASK": -11.17, "HSE06": -11.28, "HISS": -12.29, "DD-PBE0": -11.71, "DD-RSH-CAM": -12.41}, "conduction edge against a reference at the O atoms, in eV": {"r²SCAN": -9.32, "TASK": -8.97, "HSE06": -9.09, "HISS": -9.21, "DD-PBE0": -8.8, "DD-RSH-CAM": -8.84}, "electron's effective mass, in m₀": {"r²SCAN": 0.208, "TASK": 0.258, "HSE06": 0.227}, "optical permittivity ε∞": {"r²SCAN": 4.38, "DD-PBE0": 3.97}, "ions' part of the static permittivity": {"r²SCAN": 10.4}, "density, in g/cm³": {"r²SCAN": 6.52}, "mean In–O bond, in Å": {"r²SCAN": 2.185}, "mean Mg–O bond, in Å": {"r²SCAN": 2.122}, "mean number of bonds of In": {"r²SCAN": 5.58}, "mean number of bonds of Mg": {"r²SCAN": 5.4}, "mean number of bonds of O": {"r²SCAN": 3.92}}, "ageing_in_r²SCAN": {"trials": 315, "distinct_lower_forms_found,_summed_over_their_rounds": 0, "lower_forms_taken": 0, "each_cell's_fall_in_energy_eV": [0.0], "like_trials_afterwards_at_random_sites": 24, "falls_of_over_0.04_eV_in_those": []}, "note_on_the_runs": "A run of the ageing, or of its test, holds up to about 50 relaxations, of which only the longest gives the steps and atoms below. A figure in a warning there is one run's.", "run_times": ["anneals by molecular dynamics, and relaxations with a learned potential, and not DFT, 3 runs (145 atoms): 120 to 794 s each on one shared H100.", "r²SCAN relaxation of the atoms and the volume, in our DFT code (145 atoms): 40 s on 16 vCPUs (AMD EPYC).", "rough r²SCAN relaxations that age the cell, in our DFT code, 105 runs (144 to 146 atoms): 154 to 951 s each on 8 vCPUs (AMD EPYC, Intel Xeon).", "permittivities by perturbation theory, in r²SCAN and then DD-PBE0, in our DFT code (145 atoms): 67 s on one H100.", "single points in r²SCAN, TASK, HSE06, HISS, DD-PBE0, DD-RSH-CAM, with the search for lower states, in our DFT code (145 atoms): 151 s on one H100.", "effective masses by perturbation theory, in r²SCAN, TASK and HSE06, in our DFT code (145 atoms): 23 s on one H100.", "r²SCAN relaxations that test the cell's ageing, in our DFT code (144 atoms): 1,013 s on 16 vCPUs (Intel Xeon)."]}